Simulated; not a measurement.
{"formula": "Nb4Ni5Sn5", "space_group": "I-4", "property": "band gap under pressure", "method": {"name": "r²SCAN, from cells of slightly less and more volume with the shape and atoms relaxed, at 0 K", "program": "dft", "known_error": "In our tests of r²SCAN on nine mostly stiff crystals without moments, the gap's dE/d ln V was on average 1.0 eV from the measured one and its dE/dP 7 meV per GPa, though a soft crystal's error per GPa can be many times that."}, "notes": ["The slopes leave out spin–orbit coupling, which can change them.", "The remaining notes are on the crystal's structure and ground state.", "In an intermetallic compound, boride, carbide or silicide of a transition metal, the gap in r²SCAN can be too wide as well as too narrow."], "caution": "Some of these results are doubtful; see the notes after them.", "structure": {"cell": {"a": 9.359, "c": 5.948}, "sites": [["Nb", "8g", 0.098, 0.1994, 0.2544], ["Ni", "2a", 0, 0, 0], ["Ni", "8g", 0.1073, 0.7132, 0.4772], ["Sn", "2c", 0, 0.5, 0.25], ["Sn", "8g", 0.09, 0.2193, 0.7568]], "relaxed_in": "r²SCAN", "starting_structure": "a calculated one from the Open Quantum Materials Database"}, "values": {"gap_slope_with_pressure_meV_per_GPa": 0.7, "gap_slope_with_log_volume_eV": -0.09, "least_direct_gap_slope_with_log_volume_eV": -0.37, "hydrostatic_bulk_modulus_GPa": 138}, "ground_state": {"method": "r²SCAN", "program": "dft", "energy_above_hull_meV_per_atom": 0, "band_gap_eV": 0.67, "band_gap_with_spin_orbit_eV": 0.67, "magnetic_order": "none"}, "notes_on_the_results": {"notes": ["With 2% less and more volume (steps of 0.02 in ln V), and the shape and atoms relaxed, the pressure changes by +2.88 and −2.63 GPa, which is a bulk modulus of 138 GPa. Each 1% of volume changes a by 0.35% and c by 0.31%.", "The r²SCAN gap changes by −1 meV when squeezed and by −5 meV when stretched, so dE/d ln V is −0.09 eV and dE/dP is 0.7 meV per GPa. The two sides differ, so that slope is rough.", "The least direct gap changes by +8 meV when squeezed and by −7 meV when stretched, so its dE/d ln V is −0.37 eV and its dE/dP is 2.7 meV per GPa.", "A slope of under 1 eV in the volume is within the method's error, so even its sign is unsure."]}, "run_times": {"this_property": ["r²SCAN relaxation in a fixed cell, 5 runs (14 atoms, 160 k-points): from 18 s (1 step) to 34 s (4 steps) on 16 vCPUs (Intel Xeon), summing to 2.2 min.", "r²SCAN single point with band energies, 3 runs (14 atoms, 96 k-points): from 49 s (bands at 27 k-points) to 68 s (bands at 40 k-points) on 4 vCPUs (Intel Xeon), summing to 3.0 min.", "Together these used 47 vCPU-minutes."]}}